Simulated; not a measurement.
{"formula": "ScZrCu3", "space_group": "C2/m", "property": "plasma frequency and Fermi velocity", "method": {"name": "r²SCAN", "program": "The DFT code and BoltzTraP2 26.3.1", "known_error": "In our tests on 28 metals, its plasma frequencies missed the measured ones by 13% in the median and were mostly too high, most of all in the magnets Fe and FeSn, at 1.7 and 2.6 times the measured."}, "notes": ["BoltzTraP2 interpolated the bands from 384 irreducible k-points. The sums over the Fermi surface are at 300 K, without spin–orbit coupling. The plasma frequency is Drude's, unscreened. All electrons are taken to have one mean free path λ, which isn't calculated. Correlations that make electrons heavier are left out."], "values": {"plasma_frequency_eV": 2.28, "rms_fermi_velocity_1e5_m_per_s": 2.73, "resistivity_times_mean_free_path_1e-16_ohm_m2": 27.0, "lowest_plasma_frequency_eV": 1.94, "highest_plasma_frequency_eV": 2.5, "resistivity_times_mean_free_path_along_best_axis_1e-16_ohm_m2": 22.0, "resistivity_times_mean_free_path_along_worst_axis_1e-16_ohm_m2": 37.0}, "structure": {"cell": {"a": 14.526, "b": 4.444, "c": 5.144, "beta": 103.63}, "sites": [["Sc", "4i", 0.1686, 0, 0.2891], ["Zr", "4i", 0.3873, 0, 0.2938], ["Cu", "4i", 0.021, 0, 0.7735], ["Cu", "4i", 0.2372, 0, 0.8465], ["Cu", "4i", 0.4341, 0, 0.8191]], "relaxed_in": "r²SCAN", "starting_structure": "a calculated one from the Alexandria database"}, "ground_state": {"method": "r²SCAN", "program": "dft", "energy_above_hull_meV_per_atom": 94, "magnetic_order": "none"}, "notes_on_the_results": {"notes": ["The plasma frequency is 2.50 eV at 34° from [101], 2.37 at 18° from [10−1] and 1.94 along b, with a root mean square of 2.28. On their own k-mesh, these sums have 0.43 states per eV and atom at the Fermi level.", "The resistivity times λ is 22.0 × 10⁻¹⁶ Ω m² at 35° from [101], 25.8 at 17° from [10−1] and 37.0 along b, with a harmonic mean of 27.0."]}, "run_times": {"this_property": ["r²SCAN single point with band energies, 3 runs (10 atoms, 280 k-points): from 9 s (bands at 148 k-points) to 31 s (bands at 320 k-points) on 16 vCPUs, summing to 53 s.", "BoltzTraP2, band interpolation and Boltzmann transport, 2 runs (10 atoms, 6 bands): 3 s (148 irreducible k-points) and 4 s (384 irreducible k-points) on 4 vCPUs (AMD EPYC).", "Together these used 15 vCPU-minutes."]}}